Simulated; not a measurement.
{"formula": "Pd9Te4", "space_group": "P2_1/c", "property": "optical response and colour of a metal", "method": {"name": "r²SCAN", "program": "dft", "known_error": "In our tests on 21 metals, its reflectance near 633 nm missed the measured one by 4 percentage points in the median, but by 19 to 28 in copper, TiN and AuAl₂, and in an earlier test by 38 in VN."}, "notes": ["The spectrum is that of independent particles, without local fields or spin–orbit coupling. The free electrons' damping isn't calculated, but taken as 0.1 eV. The transitions between bands are smeared by 0.1 eV, and their lifetimes, which would smooth peaks and dips, are left out.", "A reflectance is a flat surface's at normal incidence, and the colour is that of its mirror reflection in daylight. They and ε are means over polarisations. The film is free-standing and has that mean ε, and the sunlight is AM1.5G. The sphere is far smaller than the wavelength, and a value for a range is a mean over photon energy.", "The lowest plasmon is taken as the first energy at which ε₁ rises through zero with an ε₂ under 2, or under 5 if that zero is sharp. The strongest peak of energy loss can lie far higher. Over 8 eV ε₁ often grazes zero, so the plasmon can be many eV wide, and another zero could have counted. Its energy hasn't been tested against measurement."], "structure": {"cell": {"a": 7.517, "b": 14.083, "c": 8.956, "beta": 91.58}, "sites": [["Pd", "4e", -0.0042, 0.1325, 0.1923], ["Pd", "4e", 0.0854, 0.5639, 0.6064], ["Pd", "4e", 0.1524, 0.1708, 0.7015], ["Pd", "4e", 0.2269, 0.6929, 0.8241], ["Pd", "4e", 0.2897, 0.1778, 0.3948], ["Pd", "4e", 0.3348, 0.642, 0.1386], ["Pd", "4e", 0.3916, 0.0474, 0.1427], ["Pd", "4e", 0.4567, 0.0619, 0.6118], ["Pd", "4e", 0.4916, 0.6507, 0.6093], ["Te", "4e", 0.0417, 0.7487, 0.067], ["Te", "4e", 0.2062, 0.5053, 0.8882], ["Te", "4e", 0.253, 0.0041, 0.8537], ["Te", "4e", 0.4498, 0.2376, 0.142]], "relaxed_in": "r²SCAN", "starting_structure": "a measured one from the Crystallography Open Database"}, "values": {"unscreened_plasma_energy_of_free_electrons_eV": 1.57, "least_unscreened_plasma_energy_over_polarisations_eV": 1.4, "polarisation_of_plasmon_and_onset": "in the direction in which the crystal conducts best", "lowest_plasmon_eV": 16.2, "interband_onset_eV": null, "reflectance_percent": {"450 nm": 47, "550 nm": 53, "633 nm": 58, "650 nm": 59}, "permittivity_at_633_nm": {"ε1": -5.5, "ε2": 16}, "interband_ε2": {"0.5 eV": 85, "0.75 eV": 63, "1 eV": 49, "1.25 eV": 39, "1.5 eV": 28, "2 eV": 16, "3 eV": 10, "5 eV": 5.7}, "plasmonic_quality_−ε1/ε2_at_633_nm": 0.34, "colour_CIELAB": {"L*": 78, "a*": 2, "b*": 7, "C*": 7}, "sunlight_absorbed_by_an_opaque_piece_percent": 40, "daylight_through_a_10_nm_film_percent": 31, "width_of_hyperbolic_range_eV": 0.0, "absorption_of_a_small_sphere_in_water_um2_per_um3": {"400 to 700 nm": 21, "700 to 1350 nm": 4.5}, "mean_interband_ε2_from_800_to_2500_nm": 50}, "ground_state": {"method": "r²SCAN", "program": "dft", "energy_above_hull_meV_per_atom": 7, "magnetic_order": "none"}, "notes_on_the_results": {"notes": ["The free electrons' plasma energy is 1.57 eV (1.8 at 34° from c, 1.5 along b and 1.4 at 33° from a). The plasmon is given for light polarised in the direction in which the crystal conducts best. That polarisation's ε₁ first rises through zero at 4.89 eV, but with an ε₂ of 5.7 that is too damped to count as a plasmon. The lowest zero that is sharp, or has little loss, is the plasmon at 16.20 eV.", "For light polarised in the direction in which the crystal conducts best, the ε₂ of the transitions between bands is already over 1 at 0.3 eV, the lowest energy that is looked at, so no onset is given. A clear window, in which it stays under 1 just above the plasmon, is looked for only where the plasmon lies under 5 eV.", "At 633 nm, depending on the polarisation, the reflectance runs from 55 to 60%, a contrast of 5 points.", "The absorption of a small sphere of it in water has no strong, clear peak between 0.5 and 5 eV, but rises to 65 μm² per μm³ by 5 eV. The sphere's plasmon needs ε₁ near −3.5 and a small ε₂.", "From 0.3 eV, the lowest energy that is looked at, to 1.03 eV, ε₁ is negative for one polarisation and positive for another, and that is the widest of several such stretches. But to count as hyperbolic it has to be larger in size than ε₂ in both, and no such range is 0.05 eV wide. Within that stretch it comes nearest at 0.80 eV, where ε is −7.1 + 64i at 20° from c and 7.0 + 62i along b."]}, "run_times": {"this_property": ["r²SCAN single point with independent-particle optics (52 atoms, 84 k-points, 455 empty bands): 9.2 h on 32 vCPUs (AMD EPYC)."]}}